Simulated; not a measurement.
{"formula": "Sc2Pt4GaAl", "space_group": "Amm2", "property": "orbital make-up of the electronic states", "method": {"name": "r²SCAN, with Löwdin's projections of the states", "program": "our DFT code", "known_error": "In our tests on 61 crystals, our DFT code and VASP agreed within 0.05 eV on a centre and 1 point on a share nine times in ten, but another choice of orbitals often changes a share by 10 to 60% of itself, and typically moves a centre by 0.1 eV, or by 0.3 for an early metal's d and 0.7 for a metal's p."}, "notes": ["Our DFT code projects the states on free atoms' orbitals, made orthogonal by Löwdin's method, and our own script averages over energy, so counts and shares are approximate.", "A shell's centre is the mean energy of the middle 80% of its filled states, over all its element's atoms, and its marks are the means around their 10% and 90% points. Its count includes its share of the bonds, so a formally empty shell has one too.", "Energies are from the Fermi level, and states are counted down to −12 eV, or −17 for Sc 3d, Ga 4s, Ga 4p and Al 3p. A shell may have gaps between its marks, so its centre is a mean and needn't be a level. Weight in a distant band can pull a mark far out, and the centre too.", "Densities of states are of both spins, and are converged to about 5%, except beside narrow peaks and in dips. Those at the Fermi level are averaged over about 0.1 eV, so beside a steep edge they take in its tail.", "The rest of the states lies in shells that aren't named, such as most elements' outer s, or in no orbital, as between the atoms. Most metals' empty p shells aren't projected on, so their neighbours' counts and shares take in part of that weight.", "The d shell of Sc is wide enough to take in part of the neighbours' states, so its weight in the filled states and at the Fermi level can be too high.", "These states are calculated without spin–orbit coupling, which would split Pt 5d."], "structure": {"cell": {"a": 7.186, "b": 3.454, "c": 10.638}, "sites": [["Sc", "2a", 0, 0, 0], ["Sc", "2b", 0.5, 0, 0.0682], ["Pt", "4c", 0.2059, 0, 0.6614], ["Pt", "4c", 0.2987, 0, 0.4038], ["Ga", "2a", 0, 0, 0.276], ["Al", "2b", 0.5, 0, 0.7934]], "relaxed_in": "r²SCAN", "starting_structure": "a calculated one from the Open Quantum Materials Database"}, "values": {"filled_shells": {"Sc 3d": {"electrons_per_atom": 1.8, "centre_eV": -2.59, "lower_mark_eV": -5.5, "upper_mark_eV": -0.3}, "Pt 5d": {"electrons_per_atom": 9.0, "centre_eV": -3.51, "lower_mark_eV": -5.2, "upper_mark_eV": -1.7}, "Ga 4s": {"electrons_per_atom": 1.2, "centre_eV": -7.05, "lower_mark_eV": -9.4, "upper_mark_eV": -1.4}, "Ga 4p": {"electrons_per_atom": 2.3, "centre_eV": -3.81, "lower_mark_eV": -6.8, "upper_mark_eV": -0.6}, "Al 3p": {"electrons_per_atom": 2.2, "centre_eV": -3.89, "lower_mark_eV": -6.8, "upper_mark_eV": -0.6}}, "states_at_the_fermi_level_per_eV_per_atom": 0.5, "mean_states_per_eV_per_atom_in_ranges_from_the_fermi_level": {"−1.5 to 0 eV": 0.52, "−0.3 to 0 eV": 0.42, "0 to 0.3 eV": 0.39, "0 to 1.5 eV": 0.32}, "shares_at_the_fermi_level_percent": {"Sc 3d": 37, "Pt 5d": 18, "Ga 4p": 13, "Al 3p": 12, "Ga 4s": 2, "the rest": 18}, "states_at_the_fermi_level_per_eV_per_atom_of_its_element": {"Sc 3d": 0.74, "Pt 5d": 0.18, "Ga 4s": 0.065, "Ga 4p": 0.52, "Al 3p": 0.49}}, "ground_state": {"method": "r²SCAN", "program": "our DFT code", "energy_above_hull_meV_per_atom": 37, "magnetic_order": "none"}, "notes_on_the_results": {"notes": ["Within 1.5 eV of the Fermi level the density of states, per eV and atom and averaged over about 0.1 eV, is highest (0.76) at the upper end of that range. Within 1.5 eV of the Fermi level it is lowest (0.19) at +0.50 eV."]}, "run_times": {"this_property": ["Our DFT code, r²SCAN single point with density of states (8 atoms, 605 k-points, 3,600-point k-mesh for the density of states): 49 s on 16 vCPUs (AMD EPYC)."]}}